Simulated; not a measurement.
{"property": "hyperfine couplings of a paramagnetic defect, as ESR and ENDOR would see them", "host": "α-Al₂O₃", "formula": "Al2O3", "defect": "an interstitial H next to an interstitial O", "symbol": "H_i–O_i", "charge": 0, "spin_S": "1/2", "method": "Every coupling is calculated by DFT, and not measured, in the plane-wave PAW program VASP 6.6.1 (a patched build), with the tensors as in Szász, Hornos, Marsman and Gali (Phys. Rev. B 88, 075202). Each is under its method's name: the screened hybrid HSE06; DD-PBE0, an unscreened hybrid with a share of 1/ε∞ = 0.322 of exact exchange (with ε∞ from r²SCAN in our DFT code); the meta-GGA r²SCAN; or the GGA PBEsol. With less exact exchange a trapped carrier tends to spread further. The cell has 190 sites, on r²SCAN's lattice from our DFT code, with the Γ point alone, a cutoff of 400 eV and the PAW files Al_GW, H and O. The starting structure and the spin came from an earlier search over sites, shapes and spins, in r²SCAN and HSE06 in our DFT code. HSE06 relaxed it at that spin, aiming at forces under 0.05 eV/Å. Each method was then made self-consistent at that one structure and spin, from HSE06's orbitals. The contact term includes VASP's perturbative term for the core's polarisation at O, which VASP finds with a GGA's potential in every method. It leaves out the frozen core's polarisation at Al. The calculation is scalar-relativistic, with no spin–orbit coupling, and so has no g shift and no orbital term. It has no vibrations either. Nuclear spins, moments and abundances are from EasySpin's table, after Stone (IAEA INDC(NDS)-0658 and 0650).", "lab_check": "For nuclei other than transition-metal guests' own, the method passed its check against 73 measured couplings of 45 centres: HSE06's median error in a coupling's size was 7%, with 65 within 30%. DD-PBE0's was 7%, r²SCAN's 10% and PBEsol's 19%. HSE06's median error in 16 measured quadrupole couplings' sizes was 8%, and 58 of 71 centres had the point group of their source's model. Signs weren't checked, and many of the measured values were read from abstracts or from others' tables. Another 8 measured centres have no finished calculation.", "known_error": "In tests in HSE06 on a few centres, the largest coupling of the atom with the most spin changed by up to 7% in a cell twice as large (5 centres, in SiC, AlN, Si₃N₄ and HfO₂), by up to 3% with a higher cutoff and finer grids (9 centres), and by under 1% when relaxed further (10). In the first two of those tests, weaker couplings changed by up to 11% and 6%. All of those were at the Γ point. For five more centres in smaller cells of InGaZnO₄, In₂O₃ and ZnO, three of them at a mean-value point, the higher cutoff and finer grids changed none by over 4%. In narrower gaps the spin reaches further, and the errors are larger: for Se⁺ in Si, in PBEsol, 512 sites on a mesh changed the nearest Si's coupling by about 20%, and a weaker one by over a factor of two. Each PAW file was tested on a few small radicals or free ions, against all-electron X2C in PySCF in the same functional, with the coupling's operator by our own code. Each isotope below has VASP's error in a for the worst test with s-like spin, and for the worst with pure p or d spin, whose a comes from polarisation alone, where there was such a test. Those errors are percentages of the all-electron HSE06 value, and a positive one lies on the side away from zero. With p or d spin, much of r²SCAN's and PBEsol's difference from HSE06 in a is this error in the core's treatment, so b and the atoms' spins compare the functionals more fairly. The field gradients weren't tested in that way. Quadrupole couplings of B, Zn, Ga, Ge and In may be somewhat off. Searching 61 defects again, with three times the random moves, found a lower state at 7 of their 183 stable charges (4%).", "definitions": "Couplings are for H = S·A·I, with the state's whole spin S, and include the sign of the isotope's magnetic moment. The isotropic part a is the contact term. The axial part b is half of the dipolar principal value of largest size, so an axial tensor has a + 2b along its axis and a − b across it. At g = 2, 28.0 MHz splits a line by 1 mT. Vzz is the electric field gradient's principal value of largest size, and η is |Vxx − Vyy|/|Vzz|. In the methods other than HSE06, b and Vzz are from the principal values whose axes lie nearest to HSE06's. An atom's spin is the net spin, in electrons, of all the space that is nearer to it than to any other atom, so a vacancy's is shared among its neighbours. The parts by angular momentum are those within its PAW sphere, which misses much of a diffuse orbital and can take in some of a neighbour's. Places are in Å from the defect's middle. They and the axes are in the Cartesian frame of the primitive cell below. A small v is a vacancy.", "notes": ["In the search this charge was never the lowest, at any Fermi level in the gap, so it would be seen only out of equilibrium, as after light or irradiation.", "The quadrupole coupling of Al may be somewhat too small, through its PAW file."], "structure_in_HSE06": {"in_words": "One H lies between the sites, with 1 O at 1.00 Å. One O lies 0.99 Å from a 4-fold site of O, with 1 H at 1.00 Å, 2 Al at 1.82 to 1.95 Å and 3 O at 1.86 to 2.32 Å. Those two atoms are 1.00 Å apart. Of the host's other atoms, these have drawn apart: Al–O from 1.97 to 2.65 Å.", "atoms_as_element_x_y_z_spin": ["O 0.24 0.56 0.19 0.34", "H -0.51 0.32 0.80 0.01", "O -1.29 -0.29 1.81 0.00", "Al -0.54 1.25 -1.31 -0.01", "O 0.27 -0.89 -0.99 0.60", "Al 1.88 -0.14 0.98 0.00", "Al -0.49 1.23 2.72 0.00", "Al -0.52 -1.80 0.35 -0.01", "O 1.23 1.34 1.96 0.02", "O -2.19 1.06 -0.44 0.00", "O 0.23 2.79 -0.45 0.01", "O 2.56 1.03 -0.39 0.00", "Al -2.92 -0.22 0.91 0.00", "O 0.92 -1.57 1.70 0.00", "O -1.41 2.53 1.76 0.00", "Al 1.86 2.57 0.46 0.00"]}, "spin_on_all_atoms_by_element": {"HSE06": {"Al": -0.02, "H": 0.01, "O": 1.01}, "DD-PBE0": {"Al": -0.02, "H": 0.01, "O": 1.01}, "r²SCAN": {"Al": -0.02, "H": 0.01, "O": 1.01}, "PBEsol": {"Al": -0.01, "H": 0.01, "O": 0.99}}, "isotopes": {"¹⁷O": {"I": "5/2", "γ/2π_MHz/T": -5.774, "Q_barn": -0.0256, "natural_abundance_percent": 0.038, "tests_on_radicals": {"with s-like spin": {"all_electron_a_in_HSE06_MHz": -275, "VASP's_error_percent": {"HSE06": 3, "r²SCAN": 15, "PBEsol": 6}}, "with pure p spin": {"all_electron_a_in_HSE06_MHz": -58.8, "VASP's_error_percent": {"HSE06": 5, "r²SCAN": 69, "PBEsol": 19}}, "VASP's_error_in_b_in_HSE06_percent": 2}}, "¹H": {"I": "1/2", "γ/2π_MHz/T": 42.577, "natural_abundance_percent": 99.9885, "tests_on_radicals": {"with s-like spin": {"all_electron_a_in_HSE06_MHz": 1440, "VASP's_error_percent": {"HSE06": 0, "r²SCAN": 1, "PBEsol": 0}}}}, "²⁷Al": {"I": "5/2", "γ/2π_MHz/T": 11.103, "Q_barn": 0.1466, "natural_abundance_percent": 100.0, "tests_on_radicals": {"with s-like spin": {"all_electron_a_in_HSE06_MHz": 640, "VASP's_error_percent": {"HSE06": -1, "r²SCAN": -5, "PBEsol": 0}}, "with pure p spin": {"all_electron_a_in_HSE06_MHz": -118, "VASP's_error_percent": {"HSE06": 4, "r²SCAN": 11, "PBEsol": -4}}, "VASP's_error_in_b_in_HSE06_percent": 0}}}, "about_the_shells": "No symmetry was imposed on the runs. The approximate point group has those of the crystal's operations that keep the nearby atoms within 0.07 Å (0.2 Å in a flexible network, if its bonds match), and the main spins and their couplings within 15%, in HSE06 or on a mesh if one was run. Spins and tensors are averaged over it, since the supercell and its k-point often have less symmetry than the defect. Where they split like nuclei by more than that, the group found is too low. A shell is the nuclei of one element that lie about as far from the defect's middle and whose principal values match within about 5% of the largest, by symmetry or by chance. Its values are their mean, and its place, neighbours and axis are those of one of them. Only the defect's own atoms, those with the most spin and the most strongly coupled are given, and none that lies nearly as close to the defect's image in the next cell. The values are for one frozen structure, whose spin can be gathered on fewer atoms than ESR finds. A real centre that hops or tunnels between like distortions shows their average, and one on another of the host's sites may differ.", "approximate_point_group": "C1", "shells": [{"nucleus": "¹⁷O", "count": 1, "role": "the defect's own and the one with the most spin in HSE06", "place_Å": "0.27 -0.89 -0.99", "neighbours": "2 Al at 1.80 to 1.89 Å and 1 O at 1.86 Å", "spin_on_each_atom": {"HSE06": 0.596, "DD-PBE0": 0.612, "r²SCAN": 0.576, "PBEsol": 0.537}, "spin_in_its_sphere_in_HSE06": {"s": 0.012, "p": 0.524}, "isotropic_a_MHz": {"HSE06": -66.5, "DD-PBE0": -71.5, "r²SCAN": -99.9, "PBEsol": -48.4}, "core's_part_of_a_in_HSE06_MHz": 88.0, "axial_b_MHz": {"HSE06": -104, "DD-PBE0": -106, "r²SCAN": -101, "PBEsol": -91.9}, "principal_values_in_HSE06_MHz": [-274, 37.3, 37.0], "axis_of_b_in_HSE06": "-0.08 0.77 0.63", "quadrupole_coupling_eQVzz/h_MHz": {"HSE06": -8.2, "DD-PBE0": -8.57, "r²SCAN": -7.75, "PBEsol": -6.78}, "η_in_HSE06": 0.66}, {"nucleus": "¹⁷O", "count": 1, "role": "the defect's own", "place_Å": "0.24 0.56 0.19", "from_the_nearest_atom_with_the_most_spin_Å": 1.86, "neighbours": "1 H at 1.00 Å and 2 Al at 1.82 to 1.95 Å", "spin_on_each_atom": {"HSE06": 0.339, "DD-PBE0": 0.334, "r²SCAN": 0.342, "PBEsol": 0.344}, "spin_in_its_sphere_in_HSE06": {"s": 0.013, "p": 0.315}, "isotropic_a_MHz": {"HSE06": -91.5, "DD-PBE0": -98.3, "r²SCAN": -102, "PBEsol": -67.7}, "core's_part_of_a_in_HSE06_MHz": 54.8, "axial_b_MHz": {"HSE06": -65.8, "DD-PBE0": -65.3, "r²SCAN": -66.6, "PBEsol": -65.0}, "principal_values_in_HSE06_MHz": [-223, -25.8, -25.5], "axis_of_b_in_HSE06": "0.07 0.80 0.59", "quadrupole_coupling_eQVzz/h_MHz": {"HSE06": -3.17, "DD-PBE0": -3.25, "r²SCAN": -3.19, "PBEsol": -2.81}, "η_in_HSE06": 0.73}, {"nucleus": "¹H", "count": 1, "role": "the defect's own", "place_Å": "-0.51 0.32 0.80", "from_the_nearest_atom_with_the_most_spin_Å": 2.29, "neighbours": "1 O at 1.00 Å", "spin_on_each_atom": {"HSE06": 0.01, "DD-PBE0": 0.009, "r²SCAN": 0.011, "PBEsol": 0.015}, "spin_in_its_sphere_in_HSE06": {"s": -0.005, "p": 0.003}, "isotropic_a_MHz": {"HSE06": -20.7, "DD-PBE0": -21.6, "r²SCAN": -21.2, "PBEsol": -17.4}, "axial_b_MHz": {"HSE06": 18.6, "DD-PBE0": 18.6, "r²SCAN": 18.7, "PBEsol": 18.2}, "principal_values_in_HSE06_MHz": [-50.8, -27.9, 16.5], "axis_of_b_in_HSE06": "0.73 0.14 -0.67"}, {"nucleus": "¹⁷O", "count": 1, "place_Å": "1.22 -1.78 -2.73", "from_the_nearest_atom_with_the_most_spin_Å": 2.18, "neighbours": "4 Al at 1.84 to 2.00 Å", "spin_on_each_atom": {"HSE06": 0.044, "DD-PBE0": 0.042, "r²SCAN": 0.049, "PBEsol": 0.055}, "spin_in_its_sphere_in_HSE06": {"s": 0.003, "p": 0.037}, "isotropic_a_MHz": {"HSE06": -27.6, "DD-PBE0": -28.2, "r²SCAN": -30.1, "PBEsol": -26.5}, "core's_part_of_a_in_HSE06_MHz": 6.18, "axial_b_MHz": {"HSE06": -8.22, "DD-PBE0": -7.94, "r²SCAN": -9.04, "PBEsol": -9.48}, "principal_values_in_HSE06_MHz": [-44.1, -19.4, -19.4], "axis_of_b_in_HSE06": "-0.57 0.20 0.80", "quadrupole_coupling_eQVzz/h_MHz": {"HSE06": 1.97, "DD-PBE0": 2.01, "r²SCAN": 1.84, "PBEsol": 1.71}, "η_in_HSE06": 0.71}, {"nucleus": "¹⁷O", "count": 1, "place_Å": "1.23 1.34 1.96", "from_the_nearest_atom_with_the_most_spin_Å": 3.81, "neighbours": "4 Al at 1.83 to 2.04 Å", "spin_on_each_atom": {"HSE06": 0.022, "DD-PBE0": 0.02, "r²SCAN": 0.027, "PBEsol": 0.034}, "spin_in_its_sphere_in_HSE06": {"s": 0.002, "p": 0.019}, "isotropic_a_MHz": {"HSE06": -12.6, "DD-PBE0": -12.2, "r²SCAN": -15.0, "PBEsol": -14.2}, "core's_part_of_a_in_HSE06_MHz": 3.17, "axial_b_MHz": {"HSE06": -4.26, "DD-PBE0": -3.88, "r²SCAN": -5.09, "PBEsol": -5.87}, "principal_values_in_HSE06_MHz": [-21.1, -8.37, -8.3], "axis_of_b_in_HSE06": "0.61 0.07 0.79", "quadrupole_coupling_eQVzz/h_MHz": {"HSE06": 2.54, "DD-PBE0": 2.61, "r²SCAN": 2.42, "PBEsol": 2.19}, "η_in_HSE06": 0.61}, {"nucleus": "²⁷Al", "count": 1, "place_Å": "-0.52 -1.80 0.35", "from_the_nearest_atom_with_the_most_spin_Å": 1.8, "neighbours": "6 O at 1.80 to 2.24 Å", "spin_on_each_atom": {"HSE06": -0.006, "DD-PBE0": -0.006, "r²SCAN": -0.005, "PBEsol": -0.003}, "spin_in_its_sphere_in_HSE06": {"s": -0.002, "p": -0.004, "d": -0.001}, "isotropic_a_MHz": {"HSE06": -15.0, "DD-PBE0": -16.3, "r²SCAN": -13.6, "PBEsol": -11.1}, "axial_b_MHz": {"HSE06": 1.23, "DD-PBE0": 1.21, "r²SCAN": 1.11, "PBEsol": 1.22}, "principal_values_in_HSE06_MHz": [-16.3, -16.1, -12.5], "axis_of_b_in_HSE06": "-0.45 -0.57 0.69", "quadrupole_coupling_eQVzz/h_MHz": {"HSE06": 7.94, "DD-PBE0": 7.97, "r²SCAN": 7.72, "PBEsol": 7.79}, "η_in_HSE06": 0.8}, {"nucleus": "²⁷Al", "count": 1, "place_Å": "-0.54 1.25 -1.31", "from_the_nearest_atom_with_the_most_spin_Å": 2.31, "neighbours": "6 O at 1.82 to 2.04 Å", "spin_on_each_atom": {"HSE06": -0.006, "DD-PBE0": -0.007, "r²SCAN": -0.005, "PBEsol": -0.004}, "spin_in_its_sphere_in_HSE06": {"s": -0.002, "p": -0.003, "d": -0.001}, "isotropic_a_MHz": {"HSE06": -13.0, "DD-PBE0": -14.2, "r²SCAN": -10.9, "PBEsol": -8.89}, "axial_b_MHz": {"HSE06": 0.76, "DD-PBE0": 0.7, "r²SCAN": 0.75, "PBEsol": 0.92}, "principal_values_in_HSE06_MHz": [-14.2, -13.4, -11.5], "axis_of_b_in_HSE06": "0.47 -0.49 0.73", "quadrupole_coupling_eQVzz/h_MHz": {"HSE06": 6.55, "DD-PBE0": 6.62, "r²SCAN": 6.31, "PBEsol": 6.3}, "η_in_HSE06": 0.77}, {"nucleus": "²⁷Al", "count": 1, "place_Å": "1.87 -0.30 -1.79", "from_the_nearest_atom_with_the_most_spin_Å": 1.89, "neighbours": "6 O at 1.84 to 2.06 Å", "spin_on_each_atom": {"HSE06": -0.005, "DD-PBE0": -0.006, "r²SCAN": -0.005, "PBEsol": -0.004}, "spin_in_its_sphere_in_HSE06": {"s": -0.002, "p": -0.003, "d": -0.001}, "isotropic_a_MHz": {"HSE06": -12.9, "DD-PBE0": -13.5, "r²SCAN": -13.1, "PBEsol": -12.3}, "axial_b_MHz": {"HSE06": 0.82, "DD-PBE0": 0.81, "r²SCAN": 0.73, "PBEsol": 0.8}, "principal_values_in_HSE06_MHz": [-14.0, -13.4, -11.3], "axis_of_b_in_HSE06": "0.86 0.28 -0.43", "quadrupole_coupling_eQVzz/h_MHz": {"HSE06": -5.42, "DD-PBE0": -5.41, "r²SCAN": -5.3, "PBEsol": -5.44}, "η_in_HSE06": 0.95}], "agreement_between_methods": {"about": "Each is against HSE06. The overlap is 1 − Σ|s − s′|/Σ(|s| + |s′|) over all atoms, and is 1 where their spins are the same. The counts and the mean are over the shells above that have a principal value of 5 MHz or more in HSE06, and the mean is of the changes' sizes, in the principal value whose axis lies nearest to that of HSE06's largest.", "DD-PBE0": {"overlap_of_the_atoms'_spins": 0.99, "shells_with_the_same_sign_of_a": "8 of 8", "same_strongest_shell": true, "mean_change_in_the_largest_principal_value_percent": 4}, "r²SCAN": {"overlap_of_the_atoms'_spins": 0.98, "shells_with_the_same_sign_of_a": "8 of 8", "same_strongest_shell": true, "mean_change_in_the_largest_principal_value_percent": 9}, "PBEsol": {"overlap_of_the_atoms'_spins": 0.95, "shells_with_the_same_sign_of_a": "8 of 8", "same_strongest_shell": true, "mean_change_in_the_largest_principal_value_percent": 14}}, "host_crystal": {"space_group": "R-3c", "primitive_cell_Å": ["-4.7596 0.0000 0.0000", "2.3798 -4.1219 0.0000", "-2.3798 1.3740 4.3321"], "supercell_matrix": [[-2, -3, -1], [0, 2, -1], [3, 0, -1]], "nearest_image_Å": 12.7}, "run_times": ["a rough start in PBEsol or PBEsol+U, an HSE06 relaxation, and the couplings in HSE06 and then in the three other methods, in VASP (192 atoms): 5,826 s on 16 vCPUs (AMD EPYC)."]}